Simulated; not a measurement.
{"formula": "Zn3O(SO4)2", "space_group": "P2_1/m", "property": "vacancy", "of": {"defect": "S vacancy", "charge": 0}, "method": {"name": "r²SCAN supercell, relaxed in a fixed cell", "program": "dft", "known_error": "In 25 pure metals the vacancy's energy was 0.3 eV from the measured one on average and up to 1.1 eV off, and five vacancies other than O's in compounds with a gap were 0.2 to 1.1 eV too low; no alloy or metallic compound was checked, and of magnetic compounds only two oxides, whose O vacancies were 0.3 and 0.9 eV too high."}, "notes": ["Only the neutral defect was calculated, though in a crystal with a gap a charged one may cost less.", "An element's sites are numbered in the order in which the structure lists them.", "The remaining notes are on the crystal's structure and ground state.", "The gap in r²SCAN is typically 20 to 30% too narrow, by our tests."], "caution": "Some of these results are doubtful; see the notes after them.", "values": {"formation_energy_with_its_atom_put_in_its_element_eV": null, "element_as": null, "change_of_net_moment_muB": null}, "structure": {"cell": {"a": 7.397, "b": 6.651, "c": 7.934, "beta": 117.83}, "sites": [["Zn", "2a", 0, 0, 0], ["Zn", "2e", 0.1662, 0.25, 0.7778], ["Zn", "2e", 0.3743, 0.25, 0.2572], ["S", "2e", 0.5556, 0.25, 0.7143], ["S", "2e", 0.8489, 0.25, 0.3], ["O", "2e", 0.1301, 0.25, 0.008], ["O", "2e", 0.3983, 0.25, 0.5135], ["O", "2e", 0.4529, 0.25, 0.8351], ["O", "2e", 0.6333, 0.25, 0.2556], ["O", "2e", 0.9775, 0.25, 0.506], ["O", "4f", 0.1085, 0.5698, 0.7869], ["O", "4f", 0.3108, 0.5703, 0.2422]], "relaxed_in": "r²SCAN", "starting_structure": "a measured one from the Crystallography Open Database"}, "ground_state": {"method": "r²SCAN", "program": "dft", "energy_above_hull_meV_per_atom": 6, "magnetic_order": "none"}, "notes_on_the_results": {"notes": ["Those differ slightly, which adds to the error of any difference between the runs, and can by itself fail a check.", "Its energy isn't settled. Of the 67 atoms over 5.1 Å away, it moves 4 by more than the 0.5 Å that is allowed. The largest such move is O's 0.70 Å, so the supercell may be too small for it, or the crystal unstable. In a supercell of 112 atoms that repeats every 10.4 Å, the calculation gave 9.16 eV for the vacancy on S2, against orthorhombic S₈ (space group Fddd). The vacancy is set against the supercell relaxed without it, which lies 0.16 eV under the undistorted crystal. The cell's net moment changed by 2.00 μB. A lone vacancy's energy in this crystal may be very different, so nothing here counts as a value. A learned potential (PET-OMat) finds the crystal itself ready to distort, as DFT does, so DFT started from the undistorted crystal. There was no general search for other minima, and one may be lower. 18 further starting structures for DFT had a new bond or two between the vacancy's anions, or one anion moved into the empty site. One of the first kind gave the lowest form. Its lead over the other forms may include the crystal's own gain."]}, "run_times": {"this_property": ["The learned potential PET-OMat, relaxations of a supercell with a vacancy (111 atoms, 2 defect positions): 2.6 min on 16 vCPUs (AMD EPYC).", "r²SCAN relaxation in a fixed cell, 33 runs (9 k-points): from 59 s (112 atoms, 8 steps) to 5.9 min (111 atoms, spin-polarised, 23 steps) on 16 vCPUs (AMD EPYC), summing to 73 min.", "r²SCAN single point, 45 runs: from 41 s (111 atoms, 12 k-points) to 7.2 min (111 atoms, 9 k-points, spin-polarised) on 16 vCPUs (AMD EPYC), summing to 81 min.", "r²SCAN single point, 2 runs (28 atoms): 18 s (36 k-points) and 18 s (48 k-points) on 4 vCPUs (AMD EPYC).", "r²SCAN single point, 9 runs (111 atoms, 9 k-points, spin-polarised): 5.4 to 11 min each on 16 vCPUs (AMD EPYC), summing to 64 min.", "r²SCAN single point, 3 runs (111 atoms, 9 k-points, spin-polarised): 11 to 12 min each on 32 vCPUs, summing to 36 min.", "r²SCAN single point, with its SCF unconverged, 2 runs (111 atoms, 9 k-points, spin-polarised): 17 to 18 min each on 16 vCPUs (AMD EPYC).", "Together these used 87 vCPU-hours.", "Its runs, timed or not, include those on the perfect crystal, but not any shared ones behind its element's energy."]}}